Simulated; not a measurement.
{"material": "amorphous Hf₃₂Ta₂₇Bi₂₄Zr₁₇ oxide", "family": "optical oxide films and glasses", "design": {"base": "Hf", "second": "Zr", "second_percent": 17, "third": "Bi", "third_percent": 24, "fourth": "Ta", "fourth_percent": 27}, "nominal_atomic_percent": {"Bi": 7.96, "Hf": 10.61, "O": 66.83, "Ta": 8.96, "Zr": 5.64}, "method": "One cell of this glass, which learned potentials quenched from the melt and DFT then relaxed. One cell's values scatter about the glass's. Springs kept the hot anions from pairing. So fast a quench leaves more disorder than a real glass has, and the composition may really crystallise or unmix. VASP then calculated the cells in r²SCAN+rVV10 at one k-point, without spin. A cell counts as relaxed if no force is over 0.15 eV/Å. A learned potential proposes how the ions follow a strain or a field, and directions in which it slides are pinned. That can leave one cell's modulus a fifth too high. The moduli are Voigt's averages, an upper bound. Neighbours are counted within 1.32 times the cation's usual distance to its three nearest anions, and their means are over the cations. The mean bond length averages each kind of bond's median. The formation energy is from the elements' crystals and molecules, whose runs had their own cutoff and k-meshes, with no correction. The electrons' responses are plain r²SCAN's. ε∞ and the Born charges are from our DFT code, by perturbation theory on a 3×3×3 mesh, and the ions' part of κ from its r²SCAN+rVV10 forces at one k-point. For the charges and the ions' part, our DFT code first relaxed each cell's atoms and volume again, in r²SCAN+rVV10. ε∞, the other values and any relaxed structure shown are of the cells as VASP had relaxed them. The spectrum is VASP's, of independent electrons on a 2×2×2 mesh, with the empty bands raised by HSE06's shift. Tauc's line is fitted where α is 30,000 to 200,000 per cm, and no gap is given where it ends well below the cells' lowest transitions. The index is at 633 nm, from our DFT code's ε∞, with that spectrum's dispersion.", "check_against_measurements": {"summary": "Against measurements on dense films and bulk glasses of oxides and oxynitrides, this method's mean error, and its root-mean-square error in a change, were: density 1% low and 5% (45 cases); Young's modulus 18% low and 21% (29 cases); index 1% high and 3% (34 cases); dielectric constant κ 3% low and 37% (76 cases); Tauc gap 13% low and 23% (31 cases, and 1 with no value). Over amorphous materials of all sorts, they were 1% high and 2% for 50 bond lengths, and 1% high and 13% for 53 coordination numbers. No formation energy or thermal conductivity was compared. Those cases had ε∞, the Born charges and the forces from VASP, so the index and κ with our DFT code's haven't been compared with measurements.", "properties": {"density": {"bar": "met", "least_change_taken_as_resolved": "12%"}, "Young's modulus": {"bar": "missed, with an error in a change of 21% (23% among films), against a bar of 11% and 64% for predicting no change", "least_change_taken_as_resolved": "26%"}, "refractive index": {"bar": "missed, with an error in a change of 4.1% among films, against a bar of 3.5% and 19% for predicting no change", "least_change_taken_as_resolved": "7%"}, "dielectric constant κ": {"bar": "missed, with an error in a change of 37% (45% among films), against a bar of 15% and 90% for predicting no change", "least_change_taken_as_resolved": "57%"}, "Tauc gap": {"bar": "missed, with an error in a change of 23%, against a bar of 9% and 39% for predicting no change", "least_change_taken_as_resolved": "26%"}, "mean bond length": {"bar": "missed, with an error in a change of 2.7% among films, against a bar of 2% and 22% for predicting no change", "least_change_taken_as_resolved": "4%"}, "mean coordination number": {"bar": "missed, with an error in a change of 13% (15% among films), against a bar of 10% and 69% for predicting no change", "least_change_taken_as_resolved": "17%"}}}, "atoms_in_the_cell": {"Bi": 8, "Hf": 11, "O": 66, "Ta": 8, "Zr": 6}, "density_g_per_cm3": 8.052, "youngs_modulus_gpa": 104.941, "mean_coordination": 6.0, "mean_bond_length_angstrom": 2.131, "formation_energy_ev_per_atom": -3.038, "static_dielectric_constant": 20.809, "refractive_index": 2.194, "tauc_gap_ev": 4.167, "bulk_modulus_gpa": 74.245, "shear_modulus_gpa": 41.498, "electronic_dielectric_constant": 4.608, "hse06_gap_between_levels_at_gamma_ev": 3.967, "failures": [], "structure_from_the_learned_potential": {"cubic_cell_side_angstrom": 11.174, "positions_angstrom": {"Bi": [[0.134, 2.121, 1.42], [4.938, 5.532, 9.54], [2.048, 10.329, 9.71], [9.357, 9.67, 1.611], [9.948, 1.157, 8.924], [0.989, 2.197, 5.491], [9.527, 4.096, 4.375], [9.746, 6.298, 1.175]], "Hf": [[2.125, 2.937, 9.39], [3.42, 8.183, 3.702], [5.05, 10.448, 1.807], [5.098, 1.219, 9.365], [9.688, 8.875, 8.92], [6.149, 7.391, 1.21], [6.38, 4.828, 6.412], [1.447, 8.466, 6.504], [4.502, 7.282, 6.72], [7.752, 8.422, 6.283], [0.777, 6.589, 9.597]], "O": [[2.097, 1.276, 3.204], [2.402, 8.782, 1.768], [0.387, 8.159, 8.285], [9.248, 1.594, 0.432], [10.91, 2.782, 3.458], [6.734, 4.873, 8.514], [3.556, 8.862, 5.72], [5.918, 9.097, 7.039], [2.989, 0.425, 5.792], [6.98, 1.783, 9.939], [4.767, 1.283, 2.486], [8.025, 9.501, 9.842], [10.901, 10.514, 9.479], [10.051, 7.251, 10.247], [2.45, 6.828, 7.096], [1.757, 3.15, 7.437], [4.555, 5.21, 7.143], [10.373, 5.863, 3.38], [4.459, 0.603, 0.219], [8.209, 3.817, 1.764], [8.495, 7.437, 7.938], [3.9, 2.855, 4.741], [0.272, 11.152, 1.553], [6.496, 5.738, 2.255], [6.991, 2.308, 3.616], [4.21, 6.616, 0.573], [4.741, 7.495, 8.719], [2.705, 6.376, 2.798], [0.355, 6.724, 5.63], [6.979, 10.825, 2.423], [4.254, 6.639, 4.746], [10.645, 0.904, 6.885], [2.028, 4.577, 5.053], [0.918, 5.99, 0.45], [6.575, 6.941, 10.452], [3.489, 10.339, 3.272], [10.805, 5.453, 8.239], [10.837, 3.888, 5.972], [5.172, 8.518, 2.671], [10.06, 9.706, 3.631], [5.478, 0.207, 4.936], [4.361, 3.906, 2.269], [8.117, 7.866, 1.552], [10.717, 9.021, 5.891], [6.098, 3.033, 0.833], [10.739, 7.982, 2.054], [5.89, 4.451, 4.466], [2.477, 9.811, 7.753], [8.825, 7.5, 4.835], [8.386, 4.645, 6.679], [2.323, 2.693, 0.55], [0.398, 0.055, 4.772], [2.152, 7.901, 10.356], [8.829, 4.124, 10.131], [4.264, 2.991, 10.164], [8.914, 1.073, 4.726], [0.351, 2.189, 9.835], [4.854, 10.376, 9.068], [5.275, 1.198, 7.431], [2.065, 5.023, 9.188], [7.885, 10.06, 5.05], [6.487, 6.765, 6.182], [5.639, 9.266, 0.267], [2.929, 1.083, 9.049], [8.942, 10.004, 7.301], [1.419, 8.633, 4.24]], "Ta": [[10.586, 7.653, 4.231], [6.427, 3.917, 2.623], [3.74, 1.13, 4.216], [9.858, 10.766, 5.615], [2.44, 7.094, 0.953], [7.173, 0.494, 4.108], [4.128, 2.429, 0.921], [7.964, 2.85, 0.014]], "Zr": [[6.178, 8.837, 9.514], [1.228, 5.081, 6.859], [4.387, 10.633, 6.947], [8.764, 5.432, 8.458], [3.646, 4.855, 4.055], [1.283, 10.483, 3.141]]}}, "structure_relaxed_by_dft": {"cubic_cell_side_angstrom": 11.13, "positions_angstrom": {"Bi": [[0.123, 2.17, 1.37], [4.901, 5.475, 9.528], [2.038, 10.293, 9.73], [9.266, 9.691, 1.537], [9.886, 1.137, 8.927], [0.977, 2.185, 5.443], [9.456, 4.097, 4.333], [9.715, 6.262, 1.142]], "Hf": [[2.136, 2.934, 9.336], [3.398, 8.164, 3.705], [5.02, 10.394, 1.797], [5.103, 1.204, 9.321], [9.648, 8.833, 8.882], [6.135, 7.369, 1.215], [6.387, 4.791, 6.417], [1.412, 8.436, 6.476], [4.474, 7.243, 6.731], [7.711, 8.36, 6.222], [0.819, 6.537, 9.523]], "O": [[2.085, 1.276, 3.207], [2.414, 8.798, 1.747], [0.351, 8.118, 8.225], [9.191, 1.534, 0.434], [10.847, 2.733, 3.458], [6.758, 4.817, 8.5], [3.51, 8.816, 5.719], [5.888, 9.044, 6.989], [2.977, 0.425, 5.8], [6.982, 1.786, 9.869], [4.754, 1.261, 2.48], [8.051, 9.484, 9.907], [10.874, 10.448, 9.478], [9.974, 7.123, 10.117], [2.393, 6.789, 7.13], [1.758, 3.219, 7.414], [4.554, 5.183, 7.172], [10.356, 5.845, 3.332], [4.444, 0.576, 0.209], [8.206, 3.8, 1.767], [8.379, 7.447, 7.935], [3.887, 2.853, 4.746], [0.297, 0.028, 1.488], [6.478, 5.729, 2.267], [6.96, 2.3, 3.615], [4.194, 6.625, 0.548], [4.724, 7.468, 8.722], [2.703, 6.372, 2.764], [0.344, 6.707, 5.568], [6.978, 10.77, 2.385], [4.176, 6.599, 4.767], [10.59, 0.904, 6.879], [1.962, 4.514, 4.927], [0.872, 6.012, 0.449], [6.605, 6.904, 10.425], [3.462, 10.303, 3.29], [10.814, 5.386, 8.203], [10.749, 3.853, 5.948], [5.152, 8.485, 2.682], [10.021, 9.71, 3.583], [5.453, 0.163, 4.908], [4.355, 3.885, 2.25], [8.09, 7.862, 1.548], [10.609, 8.947, 5.843], [6.093, 3.017, 0.831], [10.7, 7.991, 2.008], [5.857, 4.441, 4.462], [2.445, 9.757, 7.753], [8.748, 7.456, 4.735], [8.395, 4.743, 6.635], [2.307, 2.635, 0.565], [0.43, 0.017, 4.794], [2.107, 7.936, 10.31], [8.859, 4.106, 10.124], [4.261, 2.971, 10.125], [8.877, 1.081, 4.721], [0.366, 2.168, 9.821], [4.878, 10.321, 9.038], [5.288, 1.181, 7.388], [2.184, 5.008, 9.368], [7.856, 10.018, 5.03], [6.434, 6.731, 6.14], [5.634, 9.225, 0.264], [2.954, 1.08, 8.976], [8.903, 9.965, 7.289], [1.388, 8.603, 4.206]], "Ta": [[10.517, 7.664, 4.151], [6.41, 3.904, 2.625], [3.734, 1.118, 4.227], [9.818, 10.738, 5.605], [2.419, 7.1, 0.941], [7.146, 0.476, 4.089], [4.118, 2.4, 0.914], [7.942, 2.838, 0.018]], "Zr": [[6.212, 8.775, 9.477], [1.16, 5.086, 6.704], [4.357, 10.574, 6.946], [8.752, 5.453, 8.481], [3.632, 4.827, 4.019], [1.263, 10.456, 3.097]]}}, "run_times": ["r²SCAN response to a field in our DFT code, 8 runs (99 to 100 atoms): 40 to 49 s each on one H100.", "r²SCAN+rVV10 relaxation in our DFT code, 4 runs (99 to 100 atoms): 90 to 115 s each on 8 vCPUs (AMD EPYC).", "r²SCAN+rVV10 force constants in our DFT code, along moves proposed by the learned potential PET-MAD-S 1.6, 4 runs (99 to 100 atoms): 196 to 255 s each on 8 vCPUs (AMD EPYC)."]}